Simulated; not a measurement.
{"formula": "La2MgHfO6", "space_group": "P2_1/c", "property": "Bader charges", "method": {"name": "r²SCAN, with Bader's analysis of the density", "program": "our DFT code", "known_error": "In our tests on over 100 crystals, our DFT code's and VASP's mean charges of an element differed by 0.01 e in the median, and by about 0.3 e at most, in perchlorates, where our DFT code's match a calculation with all the electrons."}, "notes": ["A Bader charge is not an oxidation state: in a salt it's usually smaller, and in an alloy it also counts how the atoms share the space.", "Our own script averages the atoms' charges, and gives any maximum of the density on a bond between two like atoms of a non-metal or metalloid to those atoms.", "The values leave out spin–orbit coupling.", "The remaining notes are on the crystal's structure and ground state.", "The gap in r²SCAN is typically 20 to 30% too narrow, by our tests."], "structure": {"cell": {"a": 5.66, "b": 5.761, "c": 9.833, "beta": 124.92}, "sites": [["La", "4e", 0.2384, 0.0419, 0.7489], ["Mg", "2a", 0, 0, 0], ["Hf", "2d", 0.5, 0, 0.5], ["O", "4e", 0.1581, 0.2042, 0.451], ["O", "4e", 0.2443, 0.7079, 0.4484], ["O", "4e", 0.3463, 0.0296, 0.2516]], "relaxed_in": "r²SCAN", "starting_structure": "a calculated one from the Alexandria database"}, "values": {"mean_charges_e": {"La": 2.13, "Mg": 1.76, "Hf": 2.63, "O": -1.44}, "mean_basin_volumes_Å3": {"La": 18.0, "Mg": 4.6, "Hf": 9.6, "O": 13.5}}, "ground_state": {"method": "r²SCAN", "program": "our DFT code", "energy_above_hull_meV_per_atom": 0, "magnetic_order": "none"}, "run_times": {"this_property": ["Our DFT code, r²SCAN single point with Bader charges (20 atoms, 150 k-points): 13 s on 16 vCPUs (AMD EPYC)."]}}